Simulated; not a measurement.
{"formula": "Ba2CaB6O12", "space_group": "R-3c", "property": "surface energy and band edges", "of": {"face": "(1 0 -1 4)", "termination": "O (out of BaO), with Ba (out of BaO) at 0.82 Å and B at 0.97 Å beneath it as cut"}, "method": {"name": "r²SCAN on a slab, with HSE06 for the band edges that are marked so", "program": "dft", "known_error": "In our tests on ten faces, ionisation energies were on average 0.4 eV off in HSE06 and 0.8 in r²SCAN, and up to 1.1 and 1.7 too low (MgO), and seven faces' affinities 0.3 and 0.4 eV off on average, and up to 0.9 and 1.2; the surface energy is untested."}, "notes": ["The band edges are the crystal's own, and leave out the face's states in the gap.", "The cut isn't flat, but goes round some atoms.", "The cut breaks 11.6 Ba–O (2.78 to 2.97 Å) and 3.9 Ca–O (2.37 Å) bonds per nm², for the two new faces together.", "The slab is bare and stoichiometric. A learned potential (PET-OMat) chose its cut and starting positions, from which r²SCAN relaxed it, with its middle held. A reconstruction may have been missed.", "The remaining notes are on the crystal's structure and ground state.", "The gap in r²SCAN is typically 20 to 30% too narrow, by our tests."], "structure": {"cell": {"a": 7.153, "c": 35.59}, "sites": [["Ba", "12c", 0, 0, 0.1462], ["Ca", "6a", 0, 0, 0.25], ["B", "36f", 0.0457, 0.2184, 0.4582], ["O", "36f", 0.0024, 0.2507, 0.7937], ["O", "36f", 0.0437, 0.2107, 0.5428]], "relaxed_in": "r²SCAN", "starting_structure": "a calculated one from the Materials Cloud three-dimensional crystals database, as copied in the data set Massive Atomic Diversity", "slab": {"atoms": 168, "thickness_A": 20.3, "surface_cell": {"a": 7.15, "b": 14.46, "gamma": 90.0}}}, "values": {"surface_energy_J_per_m2": 0.63, "ionisation_energy_eV": 7.02, "electron_affinity_eV": 1.37, "ionisation_energy_hse06_eV": 7.87, "electron_affinity_hse06_eV": 1.1, "gap_at_face_eV": 4.72, "filled_surface_states_above_valence_top_eV": 0.92, "tensile_surface_stress_averaged_over_directions_N_per_m": 0.6, "outer_atoms_move_out_from_slab_middle_A": {"O": 0.01}}, "ground_state": {"method": "r²SCAN", "program": "dft", "energy_above_hull_meV_per_atom": 0, "magnetic_order": "none"}, "run_times": {"this_property": ["The learned potential PET-OMat, first guess at the structure, which DFT may not use (42 atoms): 8 s on 4 vCPUs (Intel Xeon).", "The learned potential PET-OMat, screening and relaxations of candidate slabs, 4 runs: from 4.2 min (at most 128 atoms, 1 face) to 14 min (at most 128 atoms, 8 faces) on 16 vCPUs (AMD EPYC), summing to 37 min.", "r²SCAN relaxation in a fixed cell, 6 runs (cell with vacuum): from 15 s (42 atoms, 9 k-points, 6 steps) to 2.4 min (252 atoms, 3 k-points, 7 steps) on 16 vCPUs (AMD EPYC), summing to 7.6 min.", "r²SCAN single point, 7 runs (cell with vacuum): from 15 s (84 atoms, 9 k-points) to 97 s (252 atoms, 3 k-points) on 16 vCPUs (AMD EPYC), summing to 5.6 min.", "r²SCAN single point, 5 runs (42 atoms): from 15 s (3×3×3 k-mesh) to 31 s (30 k-points) on 4 vCPUs (AMD EPYC), summing to 1.8 min.", "r²SCAN single point with band energies, 3 runs (cell with vacuum): from 30 s (84 atoms, 9 k-points, bands at 8 k-points) to 5.6 min (252 atoms, 3 k-points, bands at 10 k-points) on 16 vCPUs (AMD EPYC), summing to 9.3 min.", "r²SCAN single point with band energies (42 atoms, 16 k-points, bands at 1 k-point): 14 s on 4 vCPUs (AMD EPYC).", "HSE06 single point with band energies (42 atoms, 16 k-points, bands at 1 k-point): 31 s on 16 vCPUs (AMD EPYC).", "HSE06 single point, 3 runs (cell with vacuum): from 20 s (42 atoms, 4 k-points) to 3.9 min (168 atoms, 2 k-points) on 16 vCPUs (AMD EPYC), summing to 6.1 min.", "Together these used 18 vCPU-hours.", "These runs were for 3 cuts of its faces together."]}}